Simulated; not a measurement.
{"formula": "InGa3O6", "space_group": "P-1", "property": "band gap under pressure", "method": {"name": "r²SCAN, from cells of slightly less and more volume with the shape and atoms relaxed, at 0 K", "program": "dft", "known_error": "In our tests of r²SCAN on nine mostly stiff crystals without moments, the gap's dE/d ln V was on average 1.0 eV from the measured one and its dE/dP 7 meV per GPa, though a soft crystal's error per GPa can be many times that."}, "notes": ["The remaining notes are on the crystal's structure and ground state.", "The gap in r²SCAN is typically 20 to 30% too narrow, by our tests."], "structure": {"cell": {"a": 6.289, "b": 6.498, "c": 6.677, "alpha": 72, "beta": 61.95, "gamma": 75.79}, "sites": [["In", "2i", 0.0768, 0.3118, 0.195], ["Ga", "2i", 0.1081, 0.1729, 0.7089], ["Ga", "2i", 0.4052, 0.8117, 0.2941], ["Ga", "2i", 0.4222, 0.6883, 0.8169], ["O", "2i", 0.0628, 0.6664, 0.0614], ["O", "2i", 0.1295, 0.9665, 0.2635], ["O", "2i", 0.2392, 0.3233, 0.4042], ["O", "2i", 0.3013, 0.6778, 0.6035], ["O", "2i", 0.3683, 0.0101, 0.7688], ["O", "2i", 0.4555, 0.3527, 0.9321]], "relaxed_in": "r²SCAN", "starting_structure": "an ordered model of a disordered alloy, made by putting other elements into a structure from the Materials Project or the Crystallography Open Database and relaxing it with the learned potential PET-OMat"}, "values": {"gap_slope_with_pressure_meV_per_GPa": 45.9, "gap_slope_with_log_volume_eV": -7.46, "least_direct_gap_slope_with_log_volume_eV": -7.56, "hydrostatic_bulk_modulus_GPa": 163}, "ground_state": {"method": "r²SCAN", "program": "dft", "energy_above_hull_meV_per_atom": 12, "band_gap_eV": 2.64, "magnetic_order": "none"}, "notes_on_the_results": {"notes": ["With 2% less and more volume (steps of 0.02 in ln V), and the shape and atoms relaxed, the pressure changes by +3.37 and −3.13 GPa, which is a bulk modulus of 163 GPa. Each 1% of volume changes a by 0.23%, b by 0.47% and c by 0.26%, and the angles too.", "The r²SCAN gap changes by +149 meV when squeezed and by −150 meV when stretched, so dE/d ln V is −7.46 eV and dE/dP is 45.9 meV per GPa.", "The least direct gap changes by +151 meV when squeezed and by −151 meV when stretched, so its dE/d ln V is −7.56 eV and its dE/dP is 46.5 meV per GPa."]}, "run_times": {"this_property": ["r²SCAN relaxation in a fixed cell, 11 runs (20 atoms, 180 k-points): from 13 s (1 step) to 38 s (5 steps) on 16 vCPUs (AMD EPYC), summing to 5.0 min.", "r²SCAN single point with band energies, 3 runs (20 atoms, 48 k-points, bands at 97 k-points): 10 to 12 s each on 16 vCPUs (AMD EPYC), summing to 32 s.", "Together these used 89 vCPU-minutes."]}}